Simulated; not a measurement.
{"formula": "La7Ta3W4O30", "space_group": "P-1", "property": "elastic stiffness", "method": {"name": "r²SCAN, from the stresses under strains of about 1% with the atoms relaxed, at 0 K", "program": "dft", "known_error": "In our tests of r²SCAN on semiconductors and insulators without moments, the bulk modulus was typically 6% from the measured one (167 crystals), and the shear modulus 4%, mostly too high (57)."}, "notes": ["The constants are the independent ones, in Voigt's notation, with x along a and y in the plane of a and b.", "The first three moduli are a polycrystal's, as Hill's means of Reuss's and Voigt's bounds, and they give the sound speeds and the Debye temperature. The hydrostatic bulk modulus is a single crystal's, in the limit of zero pressure. The minimum conductivity is Cahill's estimate of what vibrations alone would carry in the same solid fully disordered, at high temperature, and isn't the crystal's.", "An elastically stable crystal can still have unstable vibrations.", "The values leave out spin–orbit coupling.", "The remaining notes are on the crystal's structure and ground state.", "In a wide-gap oxide of Ti, V, Nb, Ta, Mo or W, the gap in r²SCAN is typically 0 to 15% below the measured edge of absorption, by our tests."], "structure": {"cell": {"a": 6.871, "b": 10.127, "c": 10.136, "alpha": 114.91, "beta": 103.21, "gamma": 102.78}, "sites": [["La", "1a", 0, 0, 0], ["La", "2i", 0.1239, 0.5688, 0.7671], ["La", "2i", 0.3593, 0.2355, 0.8089], ["La", "2i", 0.4526, 0.8157, 0.5708], ["Ta", "1d", 0.5, 0, 0], ["Ta", "2i", 0.1491, 0.7867, 0.1714], ["W", "2i", 0.0213, 0.1692, 0.3798], ["W", "2i", 0.3599, 0.3824, 0.2127], ["O", "2i", 0.0107, 0.9487, 0.2254], ["O", "2i", 0.0288, 0.6539, 0.5234], ["O", "2i", 0.0541, 0.3345, 0.79], ["O", "2i", 0.0734, 0.283, 0.0591], ["O", "2i", 0.2078, 0.9527, 0.6093], ["O", "2i", 0.2165, 0.8623, 0.8266], ["O", "2i", 0.2125, 0.2258, 0.2818], ["O", "2i", 0.2476, 0.2021, 0.5365], ["O", "2i", 0.2626, 0.655, 0.0419], ["O", "2i", 0.2896, 0.537, 0.3388], ["O", "2i", 0.3626, 0.9668, 0.1418], ["O", "2i", 0.3886, 0.8641, 0.3499], ["O", "2i", 0.3936, 0.1767, 0.0374], ["O", "2i", 0.4027, 0.6152, 0.6593], ["O", "2i", 0.4937, 0.5176, 0.864]], "relaxed_in": "r²SCAN", "starting_structure": "a calculated one from the Materials Project"}, "values": {"bulk_modulus_GPa": 127, "shear_modulus_GPa": 61.1, "young_modulus_GPa": 158, "poisson_ratio": 0.29, "elastically_stable": true, "elastic_constants_GPa": {"C11": 318, "C12": 79.6, "C13": 73.3, "C22": 199, "C23": 71.9, "C33": 199, "C44": 60.9, "C55": 46.2, "C66": 48.8, "C14": -2.7, "C15": 0.4, "C16": -3.3, "C24": -2.7, "C25": 4.7, "C26": 0.0, "C34": -3.8, "C35": -4.5, "C36": -2.8, "C45": -3.1, "C46": 7.4, "C56": -0.7}, "density_g_per_cm3": 7.8, "hydrostatic_bulk_modulus_GPa": 124, "bulk_modulus_bounds_GPa": [124, 130], "shear_modulus_bounds_GPa": [58.3, 64.0], "universal_anisotropy_index": 0.54, "bulk_over_shear_modulus": 2.07, "young_moduli_along_x_y_z_GPa": [275, 163, 165], "linear_compressibilities_along_x_y_z_per_TPa": [1.59, 3.2, 3.29], "longitudinal_sound_speed_km_per_s": 5.17, "transverse_sound_speed_km_per_s": 2.8, "mean_sound_speed_km_per_s": 3.12, "debye_temperature_K": 393, "minimum_lattice_thermal_conductivity_W_per_m_K": 1.1}, "ground_state": {"method": "r²SCAN", "program": "dft", "energy_above_hull_meV_per_atom": 0, "magnetic_order": "none"}, "run_times": {"this_property": ["r²SCAN relaxation in a fixed cell for the elastic constants, 13 runs (44 atoms, 45 k-points): from 48 s to 1.8 min (both of those: 6 steps) on 16 vCPUs, summing to 18 min."]}}